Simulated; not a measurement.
{"material": "A free film of wurtzite (P6₃mc) AlN with (0001) faces, 6 layers of cations thick, in a 2×2 cell, at its crystal's own lattice, with 3 × (OH⁻ added on the polarisation's positive face and H⁺ added on its negative one) in the cell", "series": ["A free film of wurtzite (P6₃mc) AlN with (0001) faces, 6 layers of cations thick, in a 2×2 cell, at its crystal's own lattice. What changes is what cancels the polarisation's bound charge.", "A free film of wurtzite (P6₃mc) AlN with (0001) faces, in a 2×2 cell, at its crystal's own lattice, with 3 × (OH⁻ added on the polarisation's positive face and H⁺ added on its negative one) in the cell. What changes is the thickness.", "A free film of a compound in the phase wurtzite (P6₃mc) with (0001) faces, 6 layers of cations thick, in a 2×2 cell, at its crystal's own lattice, with 3 × (OH⁻ added on the polarisation's positive face and H⁺ added on its negative one) in the cell. What changes is the compound.", "A free film of wurtzite (P6₃mc) AlN with (0001) faces, 6 layers of cations thick, in a 2×2 cell, at its crystal's own lattice, with n × (OH⁻ added on the polarisation's positive face and H⁺ added on its negative one) in the cell. What changes is the number n."], "method": "Plane-wave PAW DFT in VASP 6.6.1, with static nuclei and a 600 eV cutoff, on a neutral periodic film of Al24N24H6O3 with 14 Å of vacuum and a dipole correction. It was cut from the crystal's r²SCAN+rVV10 structure (indexed on a cell of 3.102, 3.102 and 4.970 Å at 90.0°, 90.0° and 120.0°), with a face of 6.203 × 6.203 Å at 60.0°. Energies are on a 3×3 k-mesh. Levels are on a 2×2 one with Γ, which can miss a band's edge, and so are HSE06's energies, as differences from r²SCAN+rVV10's. One-shot HSE06 is HSE06's energy and levels on r²SCAN+rVV10's orbitals, without self-consistency. There is no vibrational energy, substrate or electrode. The learned potential PET-MAD, with an electrostatic term of ours, relaxed 1263 arrangements of a face on 1 cut of the crystal, with the inside held, and then 30 whole films. It also relaxed 5 starts made from the forms that like films take at another thickness or strain, in a smaller cell or in a like compound. With steps from PET-MAD, r²SCAN+rVV10 relaxed 2 structures, and this is the lowest that keeps the phase. The others ended +0.05 eV from it. No larger cell was searched, and no other phase unless this film or a like one fell into it. Its cations were cut only as they can be in the face's smallest cell. Every atom was free, with no symmetry. The other functionals' values are single points on that structure and on its crystal's. By our own marks, a film keeps its phase if at most a twentieth of its middle layers' bonds break, as few are new, and as vectors they lie within 0.28 Å of the crystal's on average. A bond that moves by over 1.2 Å counts as broken.", "known_errors": ["We have no measured energy for this sort of ending.", "The crystals' ionisation energies in HSE06, one-shot or self-consistent, against 9 from photoemission on oxides and GaN: 7% off on average (our mark is 10%), and 3 are too large in size; the changes between them are 71% off (mark 50%), and 24 of 27 go the right way. This missed our marks.", "A search with twice the effort, from another seed, found a lower form, by over 0.02 J/m², in 3 of 34 films with an ending or moved ions that keep their phase. The largest gain was 0.09 J/m², or 8% of their mean surface energy.", "The records give the forms so found, but a film with no such start may have missed as much.", "With hydrogen on the faces, the levels depend on which of several nearly tied arrangements is lowest. In 33 of our first 94 watered films with several forms, those within 0.1 eV of each other differed by over 0.5 eV in the vacuum's step, and by up to 1.9 eV, or 30% of an ionisation energy.", "In PBEsol, Quantum ESPRESSO's energies for each area differ from VASP's by 1.1% on average, in 82 of our bare films.", "On average over the 39 of our bare AlN films that had both, one-shot HSE06 differs from self-consistent HSE06 by 0.2% in the energy for each area, +0.12 eV (+1.9%) in the ionisation energy and +0.01 eV (+0.3%) in the gap."], "doubts": ["Some of these results are doubtful; see the notes after them."], "thickness_at_the_crystal's_density_nm": 1.49, "r²SCAN+rVV10_phase": "Of the 48 bonds that its middle has as cut, it has broken 0, and it has made 0 new. As vectors they lie 0.05 Å from the crystal's. The coordination there is 4.0. So it keeps its phase.", "energies": {"about": "The film's energy over that of its crystal and the gases, for the area of its two faces, so it's their mean. The cell takes up 3 H2O, as free molecules at 0 K.", "surface_energy_J_per_m2": {"r²SCAN+rVV10": -0.043, "r²SCAN": -0.151, "PBEsol": -0.11, "LDA": -0.228, "one-shot HSE06": -0.037, "HSE06": -0.042}, "the_compound's_usual_phase": "wurtzite (P6₃mc)", "the_film's_energy_over_that_phase's_crystal_and_the_gases_meV_per_cation": {"r²SCAN+rVV10": -7.5, "r²SCAN": -26.1, "PBEsol": -19.1, "LDA": -39.6, "one-shot HSE06": -6.5, "HSE06": -7.2}, "energy_of_the_change_from_the_bare_film_eV": {"for": "each pair of charges", "r²SCAN+rVV10": -5.61, "r²SCAN": -5.521, "PBEsol": -5.161, "LDA": -5.462, "methods_agree_on_the_sign": "yes"}}, "r²SCAN+rVV10_stress": {"about": "The film's stress beyond its crystal's, as the mean of its two faces. It's positive where a face would shrink, and x is along the cell's first axis.", "surface_stress_N_per_m": {"xx": 2.63, "yy": 3.05, "xy": -0.22}}, "r²SCAN+rVV10_polarisation": {"the_crystal's_bound_charge_by_formal_charges": "2.84 e on each face of the cell (136 μC/cm²), positive on the top", "opposite_charge_of_the_moved_ions_e": 3, "cations'_mean_shift_against_the_anions_along_x_y_and_the_normal_A": {"in_the_crystal": [0.0, 0.0, 0.588], "in_the_film's_middle": [0.0, 0.0, 0.616]}, "about_that_shift": "The film's is the crystal's, plus the mean change in each middle cation's offset from the centre of the 5 anions that are its nearest in the unstrained crystal.", "that_shift_in_the_middle_along_the_crystal's_as_percent_of_it": 105}, "levels_eV": {"the_top's_vacuum_over_the_bottom's": {"r²SCAN+rVV10": 1.6, "r²SCAN": 1.61, "PBEsol": 1.56, "LDA": 1.55, "HSE06": 1.61}, "about_the_edges": "Against the vacuum beside each face. The film's own edges are its last filled and first empty levels, wherever in the film they lie. The crystal's edges are those of the bulk, placed by the mean potential at the middle layers' cations, so they leave out surface states and confinement.", "the_film's_own_edges": {"r²SCAN+rVV10": {"top": {"ionisation_energy": 5.37, "electron_affinity": 2.39}, "bottom": {"ionisation_energy": 3.76, "electron_affinity": 0.78}, "gap": 2.98}, "one-shot HSE06": {"top": {"ionisation_energy": 6.02, "electron_affinity": 2.43}, "bottom": {"ionisation_energy": 4.41, "electron_affinity": 0.81}, "gap": 3.59}, "HSE06": {"top": {"ionisation_energy": 5.93, "electron_affinity": 2.4}, "bottom": {"ionisation_energy": 4.32, "electron_affinity": 0.8}, "gap": 3.52}}, "the_crystal's_edges": {"r²SCAN+rVV10": {"top": {"ionisation_energy": 5.87, "electron_affinity": 0.95}, "bottom": {"ionisation_energy": 4.26, "electron_affinity": -0.66}, "gap": 4.91}, "one-shot HSE06": {"top": {"ionisation_energy": 6.43, "electron_affinity": 0.83}, "bottom": {"ionisation_energy": 4.82, "electron_affinity": -0.78}, "gap": 5.6}, "HSE06": {"top": {"ionisation_energy": 6.33, "electron_affinity": 0.69}, "bottom": {"ionisation_energy": 4.73, "electron_affinity": -0.91}, "gap": 5.64}}}, "r²SCAN+rVV10_structure": {"about": "Coordinations are Hoppe's effective ones, with their weighted bond lengths. An anion's charge is Bader's, with its hydrogens'. A face's anions are those down to 1.2 Å under its outer layer of cations.", "space_group_within_0.05_A": "P1", "its_cut_leaves_two_like_faces": false, "the_crystal": {"coordination": 4.0, "bond_A": 1.888, "bader_charge_e": 2.42, "anions": ["8 N on 4 cations at 1.89 Å, -2.42 e"]}, "layers_of_cations_from_the_top": {"coordination": [4.4, 4.0, 4.0, 4.0, 4.0, 3.9], "bond_A": [1.937, 1.877, 1.89, 1.89, 1.89, 1.876], "bader_charge_e": [2.44, 2.42, 2.41, 2.41, 2.41, 2.41]}, "spacings_between_them_A": [2.698, 2.49, 2.495, 2.496, 2.499], "their_changes_from_the_crystal's_percent": [8.6, 0.2, 0.4, 0.4, 0.6], "each_face's_anions_and_any_foreign_ones_inside": {"top": ["2 N on 4 cations at 1.91 Å, -2.37 e", "1 NH on 3 cations at 2.01 Å, -1.57 e", "1 NH2 on 2 cations at 2.02 Å, -0.83 e", "3 O on 3 cations at 1.90 Å, -1.69 e"], "bottom": ["1 N on 3 cations at 1.81 Å, -2.36 e", "3 NH on 3 cations at 1.90 Å, -1.63 e"]}, "cell_A": [[6.203, 0.0, 0.0], [3.102, 5.372, 0.0], [0.0, 0.0, 30.3]], "fractional_positions": {"H": "0.8466 0.9188 0.7692; 0.0217 0.4671 0.7662; 0.9662 0.0942 0.7643; 0.6649 0.6701 0.2308; 0.1611 0.1742 0.2308; 0.6647 0.1740 0.2308", "N": "0.9278 0.9776 0.7466; 0.0158 0.4878 0.7328; 0.3265 0.8578 0.6814; 0.8365 0.3273 0.6687; 0.1614 0.6751 0.5952; 0.6583 0.6756 0.5929; 0.1694 0.1688 0.5924; 0.6658 0.1678 0.5908; 0.8310 0.3399 0.5108; 0.3289 0.3418 0.5106; 0.8319 0.8368 0.5102; 0.3292 0.8383 0.5102; 0.6638 0.1728 0.4286; 0.1634 0.1729 0.4284; 0.6635 0.6723 0.4282; 0.1636 0.6726 0.4273; 0.3319 0.3362 0.3457; 0.8271 0.8410 0.3457; 0.8303 0.3392 0.3457; 0.3316 0.8409 0.3457; 0.1635 0.6725 0.2653; 0.6634 0.6728 0.2646; 0.1637 0.1725 0.2646; 0.6634 0.1725 0.2646", "O": "0.5132 0.4767 0.7340; 0.7884 0.8597 0.6734; 0.3585 0.3114 0.6698", "Al": "0.1908 0.6738 0.7158; 0.6767 0.6264 0.7012; 0.6783 0.1849 0.6992; 0.1507 0.2087 0.6919; 0.3297 0.8409 0.6177; 0.8235 0.8412 0.6142; 0.3369 0.3360 0.6106; 0.8308 0.3368 0.6093; 0.1626 0.6749 0.5320; 0.6608 0.6750 0.5310; 0.1663 0.1701 0.5306; 0.6645 0.1703 0.5295; 0.8305 0.3398 0.4487; 0.3290 0.3414 0.4485; 0.8319 0.8376 0.4483; 0.3295 0.8384 0.4482; 0.6627 0.1717 0.3666; 0.1655 0.1717 0.3665; 0.6626 0.6745 0.3664; 0.1636 0.6726 0.3649; 0.8302 0.3392 0.2844; 0.3241 0.3515 0.2833; 0.8425 0.8331 0.2833; 0.3240 0.8331 0.2833"}}, "notes_on_the_results": {"doubts": ["The bare film that its change counts from is only metastable, 0.69 J/m² over one that has left the phase, in r²SCAN+rVV10."]}, "run_times": ["a crystal's r²SCAN+rVV10 relaxation in VASP, with steps from PET-MAD (4 atoms): 162 s on 8 vCPUs (AMD EPYC).", "a search of the faces with the learned potential PET-MAD, 5 runs (12 to 57 atoms): 251 to 740 s each on 16 vCPUs (Intel Xeon).", "a film's r²SCAN+rVV10 relaxation in VASP, with steps from PET-MAD, 2 runs (57 atoms): 358 to 423 s each on 32 vCPUs (AMD EPYC, Intel Xeon).", "relaxations with the learned potential PET-MAD, 3 runs (57 atoms): 30 to 43 s each on 8 vCPUs (AMD EPYC, Intel Xeon).", "a film's single points in VASP, in r²SCAN+rVV10, r²SCAN, PBEsol and the LDA, with Bader's charges by critic2 (57 atoms): 606 s on 32 vCPUs (Intel Xeon).", "a film's one-shot HSE06 single point in VASP, after one in r²SCAN+rVV10 (57 atoms): 556 s on 16 vCPUs (Intel Xeon).", "a film's HSE06 single point in VASP, after one in r²SCAN+rVV10 (57 atoms): 1,024 s on 32 vCPUs (AMD EPYC).", "a crystal's single points in VASP, in r²SCAN+rVV10, r²SCAN, PBEsol and the LDA, with Bader's charges by critic2, 3 runs (4 to 16 atoms): 78 to 229 s each on 8 vCPUs (AMD EPYC).", "a crystal's one-shot HSE06 single point in VASP, after one in r²SCAN+rVV10, 2 runs (4 to 16 atoms): 73 to 93 s each on 8 vCPUs (AMD EPYC).", "a crystal's HSE06 single point in VASP, after one in r²SCAN+rVV10 (16 atoms): 180 s on 32 vCPUs (AMD EPYC).", "a crystal's HSE06 single point in VASP, after one in r²SCAN+rVV10 (4 atoms): 232 s on 16 vCPUs (AMD EPYC).", "a film's r²SCAN+rVV10 relaxation in VASP, with steps from PET-MAD, 2 runs (12 atoms): 295 to 1,958 s each on 8 vCPUs (AMD EPYC).", "a film's single points in VASP, in r²SCAN+rVV10, r²SCAN, PBEsol and the LDA, with Bader's charges by critic2 (12 atoms): 979 s on 8 vCPUs (AMD EPYC).", "a film's r²SCAN+rVV10 single point in VASP, as a triplet (12 atoms): 852 s on 8 vCPUs (AMD EPYC).", "a molecule's r²SCAN+rVV10 relaxation in VASP, and its single points in the other functionals (3 atoms): 457 s on 16 vCPUs (AMD EPYC)."]}